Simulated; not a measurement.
{"formula": "K3Y3HfSe8", "space_group": "R-3m", "property": "Bader charges", "method": {"name": "r²SCAN+rVV10, with Bader's analysis of the density", "program": "our DFT code", "known_error": "In our tests on over 100 crystals, our DFT code's and VASP's mean charges of an element differed by 0.01 e in the median, and by about 0.3 e at most, in perchlorates, where our DFT code's match a calculation with all the electrons."}, "notes": ["Sites are numbered by element in the order of the structure's list, and are given only where an element's atoms differ by 0.05 e or more.", "A Bader charge is not an oxidation state: in a salt it's usually smaller, and in an alloy it also counts how the atoms share the space.", "Our own script averages the atoms' charges, and gives any maximum of the density on a bond between two like atoms of a non-metal or metalloid to those atoms.", "The values leave out spin–orbit coupling.", "The remaining notes are on the crystal's structure and ground state.", "The gap in r²SCAN+rVV10 is typically 20 to 30% too narrow, by our tests.", "With spin–orbit coupling a gap in r²SCAN+rVV10 is usually too narrow, so it needn't be nearer the real one than the gap without."], "values": {"mean_charges_e": {"K": 0.81, "Y": 1.97, "Hf": 2.15, "Se": -1.31}, "charges_of_unlike_sites_e": {"Se1": -1.37, "Se2": -1.29}, "mean_basin_volumes_Å3": {"K": 21.7, "Y": 15.1, "Hf": 13.5, "Se": 38.5}}, "structure": {"cell": {"a": 8.162, "c": 23.056}, "sites": [["K", "9d", 0.5, 0, 0.5], ["Y", "9e", 0.5, 0, 0], ["Hf", "3a", 0, 0, 0], ["Se", "6c", 0, 0, 0.264], ["Se", "18h", 0.1582, 0.8418, 0.0665]], "relaxed_in": "r²SCAN+rVV10", "starting_structure": "a calculated one from the Alexandria database"}, "ground_state": {"method": "r²SCAN+rVV10", "program": "our DFT code", "energy_above_hull_meV_per_atom": 12, "magnetic_order": "none"}, "notes_on_the_results": {"notes": ["The basins leave out 3% of the cell, where the density is under 0.001 electrons per bohr³."]}, "run_times": {"this_property": ["Our DFT code, r²SCAN+rVV10 single point with Bader charges (15 atoms, 108 k-points): 54 s on 4 vCPUs (Intel Xeon)."]}}